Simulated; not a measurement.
{"formula": "MnSbO4", "space_group": "Pbcn", "property": "refractive index and optical absorption", "method": {"name": "r²SCAN+U by independent particles, moved to HSE06's gap, without excitons, local fields, phonons or spin–orbit coupling", "program": "dft", "known_error": "We have no test on magnets, and in our tests on 54 other crystals with direct gaps over 1.2 eV, it missed the refractive index measured below the gap by 3% on average."}, "notes": ["The onsets share the error of HSE06's gap. In our tests on 44 magnetic insulators of 3d metals, HSE06 missed the measured gap, mostly an edge of absorption, by 0.7 eV on average, and was usually too wide.", "The remaining notes are on the crystal's structure and ground state.", "In our tests on oxides, the gap in r²SCAN with a U missed measured ones by 0.5 eV on average, and was about as often too wide as too narrow.", "r²SCAN+U can choose the wrong magnetic order, or give one to a crystal that really has none."], "caution": "Some of these results are doubtful; see the notes after them.", "structure": {"cell": {"a": 4.654, "b": 5.591, "c": 10.274}, "sites": [["Mn", "4a", 0, 0, 0], ["Sb", "4c", 0, 0.2957, 0.25], ["O", "8d", 0.1994, 0.2554, 0.0832], ["O", "8d", 0.2349, 0.0278, 0.3293]], "relaxed_in": "r²SCAN+U (U = 1.7 eV on Mn)", "starting_structure": "a calculated one from the Alexandria database"}, "values": {"refractive_index_at_long_wavelengths": 2.17, "electronic_permittivity": 4.73, "refractive_index_at_589_nm": 2.35, "refractive_index_at_589_nm_by_polarisation": {"along a": 2.29, "along b": 2.4, "along c": 2.35}, "birefringence_at_long_wavelengths": 0.096, "birefringence_at_589_nm": 0.114, "abbe_number": null, "onset_of_direct_absorption_at_1_per_μm_eV": 2.48, "onset_above_band_gap_eV": 0.31, "onset_of_direct_absorption_at_10_per_μm_eV": 2.68, "direct_absorption_at_589_nm_per_μm": 0, "efficiency_of_an_ideal_solar_cell_0.5_μm_thick_by_direct_absorption_percent": 11.5}, "ground_state": {"method": "r²SCAN+U", "program": "dft", "energy_above_hull_meV_per_atom": 11, "magnetic_order": "ferromagnetic", "kind_of_order_is_decided_in_this_method": false}, "notes_on_the_results": {"notes": ["Every transition is moved up by 1.39 eV, which makes the least direct gap 2.18 eV, as in HSE06. That is also its band gap.", "The transition across r²SCAN+U's least direct gap, at Γ, is forbidden or nearly so: its Kane energy 2|p|²/m is under 0.01 eV. The first transition at that point whose mean Kane energy is 1 eV or more lies 2.55 eV higher.", "Direct absorption that is under 1 per μm, but can still matter in a thick piece, begins at the least direct gap of 2.18 eV.", "Some polarisation reaches 1 per μm at 2.46 eV, and at 2.57 eV all of them do, a spread of 0.12 eV. By axis, it is first reached at 2.54 eV along a, 2.57 eV along b and 2.46 eV along c.", "Up to 9 eV, the mean ε₂, smoothed by 0.1 eV, has peaks of 3.2 at 3.1 eV and 4.1 at 6.7 eV.", "The mean index rises by 0.3637 from 656 to 486 nm, for an Abbe number of 3.7, which doesn't count, since the crystal absorbs at or near those wavelengths.", "Sunlight (AM1.5G) offers 11.0 mA/cm² above the band gap of 2.18 eV, of which a film 500 nm thick on a mirror, with no reflection at its front, absorbs 6.7. With only the radiative loss of a perfect absorber with that gap, a film's efficiency would be 11.5%. That is as uncertain as the absorption near the edge.", "The shift exceeds the gap that it corrects, so the strength of the absorption near the edge is uncertain. Where that absorption is strong, the index is uncertain too, even at long wavelengths. In a magnet one shift for all transitions is crude, and those within an ion's own shell, which colour many such crystals, are missing. If p, d or f levels of Sb form a band edge, spin–orbit coupling mixes them, which can brighten a weak or forbidden transition, though not one that parity forbids, and can shrink the spread between polarisations.", "The remaining notes are on the crystal's structure and ground state.", "The crystal lies 11 meV per atom above another structure of this formula, one built by analogy with a form of CrSbO₄, in space group Cmmm.", "The magnetic order is undecided, since the lowest states are too close to rank with confidence.", "The gap depends on the order: in r²SCAN+U and on the same k-points, another state, with opposed spins and no net moment, has a gap that is 0.23 eV wider."]}, "run_times": {"this_property": ["HSE06 single point with band energies (24 atoms, 24 k-points, bands at 5 k-points, spin-polarised): 49 s on 16 vCPUs (AMD EPYC).", "r²SCAN+U single point with independent-particle optics (24 atoms, 168 k-points, 84-point k-mesh for the optics, 199 bands, k·p interpolation between the k-points, spin-polarised): 79 s on 16 vCPUs (AMD EPYC).", "r²SCAN+U single point with independent-particle optics (24 atoms, 168 k-points, 1 k-point for the optics, 50 empty bands, spin-polarised): 58 s on 16 vCPUs (AMD EPYC).", "Together these used 50 vCPU-minutes."]}}